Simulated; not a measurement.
{"formula": "Ca2ZnGe", "space_group": "P2_1/m", "property": "optical response and colour of a metal", "method": {"name": "r²SCAN", "program": "dft", "known_error": "In our tests on 21 metals, its reflectance near 633 nm missed the measured one by 4 percentage points in the median, but by 19 to 28 in copper, TiN and AuAl₂, and in an earlier test by 38 in VN."}, "notes": ["The spectrum is that of independent particles, without local fields or spin–orbit coupling. The free electrons' damping isn't calculated, but taken as 0.1 eV. The transitions between bands are smeared by 0.1 eV, and their lifetimes, which would smooth peaks and dips, are left out.", "A reflectance is a flat surface's at normal incidence, and the colour is that of its mirror reflection in daylight. They and ε are means over polarisations. The film is free-standing and has that mean ε, and the sunlight is AM1.5G. The sphere is far smaller than the wavelength, and a value for a range is a mean over photon energy."], "caution": "The crystal's structure or ground state is in some doubt; see the notes after the results.", "structure": {"cell": {"a": 6.08, "b": 4.31, "c": 8.097, "beta": 109.71}, "sites": [["Ca", "2e", 0.2055, 0.25, 0.4232], ["Ca", "2e", 0.2183, 0.25, 0.9322], ["Zn", "2e", 0.6294, 0.25, 0.7789], ["Ge", "2e", 0.6432, 0.25, 0.2872]], "relaxed_in": "r²SCAN", "starting_structure": "a calculated one from the Alexandria database"}, "values": {"unscreened_plasma_energy_of_free_electrons_eV": null, "polarisation_of_plasmon_and_onset": "none, as they are those of the mean ε", "lowest_plasmon_eV": null, "interband_onset_eV": null, "reflectance_percent": {"450 nm": 48, "550 nm": 54, "633 nm": 58, "650 nm": 59}, "permittivity_at_633_nm": {"ε1": -1.8, "ε2": 21}, "interband_ε2": {"0.5 eV": 7.8, "0.75 eV": 12, "1 eV": 21, "1.25 eV": 28, "1.5 eV": 30, "2 eV": 20, "3 eV": 11, "5 eV": 5.4}, "plasmonic_quality_−ε1/ε2_at_633_nm": 0.09, "colour_CIELAB": {"L*": 79, "a*": 1, "b*": 5, "C*": 5}, "sunlight_absorbed_by_an_opaque_piece_percent": 46, "daylight_through_a_10_nm_film_percent": 26, "width_of_hyperbolic_range_eV": 0.0, "absorption_of_a_small_sphere_in_water_um2_per_um3": {"400 to 700 nm": 20, "700 to 1350 nm": 3.2}, "mean_interband_ε2_from_800_to_2500_nm": 21}, "ground_state": {"method": "r²SCAN", "program": "dft", "energy_above_hull_meV_per_atom": 32, "magnetic_order": "none"}, "notes_on_the_results": {"notes": ["In this method it is a semimetal, whose few free carriers depend on how the Fermi level is smeared. Their plasma energy comes out about 0.7 eV (0.9 perpendicular to the ab plane, 0.7 along a and 0.4 along b), which is too rough to count as a value, and the plasmon gets none either.", "Up to 8 eV, the mean ε₂ of the transitions between bands has a local peak of 32 at 1.4 eV. It is already over 1 at 0.3 eV, the lowest energy that is looked at, so no onset is given.", "At 633 nm, by axis, ε is −10 + 15i along c, −4.9 + 28i along b and 9.7 + 19i perpendicular to the bc plane. Depending on the polarisation, the reflectance runs from 48 to 65%, a contrast of 18 points by the unrounded values.", "The absorption of a small sphere of it in water has no strong, clear peak between 0.5 and 5 eV, but rises to 73 μm² per μm³ by 5 eV. The sphere's plasmon needs ε₁ near −3.5 and a small ε₂.", "From 4.06 eV to 5.40 eV, ε₁ is negative for one polarisation and positive for another, and that is the widest of several such stretches. But to count as hyperbolic it has to be larger in size than ε₂ in both, and no such range is 0.05 eV wide. Within that stretch it comes nearest at 4.28 eV, where ε is −3.3 + 5.2i along b and 1.2 + 4.2i at 16° from c.", "The remaining notes are on the crystal's structure and ground state.", "The ground state's bands, in r²SCAN, touch or overlap only slightly, and that functional can close a real gap."]}, "run_times": {"this_property": ["r²SCAN single point with independent-particle optics (8 atoms, 300 k-points, 150-point k-mesh for the optics, 123 bands, k·p interpolation between the k-points): 84 s on 4 vCPUs (AMD EPYC)."]}}